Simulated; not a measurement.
{"material": "amorphous Si₂₁Sb₁₃Te₆₆", "nominal_atomic_percent": {"Sb": 13.0, "Si": 21.0, "Te": 66.0}, "how_its_cells_were_made": "A learned potential (a NEP) cooled 6 melts of about 100 atoms (starting temperature 1200 K) at 0.7 K/ps, under 0.3 GPa, and another, PET-MAD, annealed them. VASP, in r²SCAN+rVV10 without spin, then relaxed each glass's atoms and volume at 0 K. The melts were cooled under a load, which was chosen to bring six trial glasses near their measured densities. So fast a quench leaves more disorder than a real glass has, and the composition may really crystallise or unmix.", "cells": 6, "density": {"method": "The volume that VASP's r²SCAN+rVV10 gave after the learned potential's quench.", "known_error": "It was about 4% under the measured density in 32 chalcogenide glasses and films.", "g_per_cm3": 4.92}, "thermal_conductivity": {"method": "Calculated by the harmonic theory of Allen and Feldman, in r²SCAN+rVV10 without spin, by our plane-wave PAW DFT code. That relaxed each cell's atoms again at its volume, to 0.003 eV/Å, and found its force constants by perturbation theory, at 300 eV and Γ. They were interpolated to 4×4×4 wavevectors, with the long-ranged forces of the Born charges. Those forces are left out in cell 1, where the filled and empty levels at that k-point, which may be a defect's, lie within 0.5 eV, and the levels there are smeared by 0.05 eV. A mode's diffusivity sums its couplings to the others by the heat flux, and we gave that sum's delta function a Gaussian's standard deviation of 0.3 to 0.31 meV, which is four spacings of the lower half of the modes. The modes have Bose–Einstein statistics, and the structure is frozen at every temperature. Anharmonicity, the long free paths of sound waves, any electrons' heat and a film's interfaces are left out.", "known_error": "It usually reads low, and it failed its check on changes. For about 35 chalcogenide glasses and films at room temperature, it gave a median of about 0.75 of the measured value, and 0.6 to 1.15 for eight in ten. Most bulk selenides read about 0.7, as did Ge₂Sb₂Te₅, the best-measured film, while one laboratory's films and two Te-rich glasses mostly read high. It followed the changes among bulk Ge–Ga–Se glasses, but among like tellurides it did worse than assuming none. Other temperatures are unchecked, and many such glasses soften or crystallise below 600 K.", "numerical_tests": "In tests on about ten chalcogenide cells, another k-point moved the value at 300 K by up to 4%, and the recommended 500 eV by about 1% at most. Leaving out the Born charges' forces lowered it by 2 to 6%. VASP's force constants, with our own sum, gave 7% more in one cell. Twice the atoms moved GeSe₂'s by −1 ± 3%.", "at_300_k_w_per_m_k": 0.12, "its_standard_error_over_the_cells": 0.003, "by_cell_at_300_k_w_per_m_k": {"1": 0.112, "2": 0.122, "3": 0.118, "4": 0.112, "5": 0.13, "6": 0.127}, "thermal_diffusivity_at_300_k_mm2_per_s": 0.11, "by_temperature_w_per_m_k": {"100 K": 0.112, "150 K": 0.117, "200 K": 0.119, "250 K": 0.12, "300 K": 0.12, "400 K": 0.121, "500 K": 0.121, "600 K": 0.122}}, "minimum_thermal_conductivity": {"method": "Cahill and Pohl's formula, for comparison, with the speeds of sound from Voigt's averages of VASP's r²SCAN+rVV10 elastic constants. For those a learned potential proposed how the ions follow a strain.", "known_error": "It reads high. For about 35 chalcogenides, the value at 300 K was a median 1.3 times the measured one, and 1.1 to 2.1 for eight in ten. Such cells' Young's moduli average about 14% under the measured ones, so the speeds are probably a little low.", "longitudinal_and_transverse_speeds_km_per_s": [2.23, 1.21], "at_300_k_w_per_m_k": 0.24, "at_high_temperature_w_per_m_k": 0.24}, "thermodynamics": {"method": "Our harmonic sums over the same r²SCAN+rVV10 modes of our DFT code, at constant volume.", "known_error": "They weren't checked against measurements. They leave out anharmonicity, expansion, the glass transition and the configurational entropy.", "heat_capacity_j_per_g_k": {"100 K": 0.171, "150 K": 0.196, "200 K": 0.21, "250 K": 0.218, "300 K": 0.222, "400 K": 0.228, "500 K": 0.23, "600 K": 0.232}, "vibrational_entropy_at_300_k_j_per_k_and_mole_of_atoms": 44.7, "zero_point_energy_mev_per_atom": 25.7}, "vibrations": {"method": "Our sums over the same harmonic r²SCAN+rVV10 modes and Allen–Feldman diffusivities of our DFT code, with the cells pooled. A participation ratio is 1 where all atoms share a mode's energy equally.", "known_error": "They weren't checked against measurements. In four cells of various glasses, VASP's wavenumbers agreed within about 5 cm⁻¹ (root mean square). So small a cell describes the lowest band poorly, and overstates a localised mode's participation ratio.", "columns": ["per cent of the modes", "their mean diffusivity in mm²/s", "per cent of the conductivity at 300 K", "their mean participation ratio at Γ", "per cent of the infrared intensity at Γ, by the Born charges of cells 2, 3, 4, 5 and 6"], "by_wavenumber_per_cm": {"0 to 50": [22.0, 0.258, 54.4, 0.4, 4.0], "50 to 100": [31.5, 0.119, 35.9, 0.38, 12.9], "100 to 150": [16.4, 0.037, 5.6, 0.17, 19.4], "150 to 200": [9.2, 0.015, 1.3, 0.08, 5.8], "200 to 250": [1.3, 0.001, 0.0, 0.05, 2.1], "250 to 300": [1.8, 0.007, 0.1, 0.04, 6.5], "300 to 350": [8.4, 0.02, 1.3, 0.06, 30.9], "350 to 400": [7.5, 0.023, 1.3, 0.06, 17.4], "400 to 450": [0.8, 0.0, 0.0, 0.02, 0.5], "450 to 500": [1.0, 0.0, 0.0, 0.02, 0.4], "500 to 550": [0.1, 0.0, 0.0, 0.03, 0.0]}}, "dielectric_response": {"method": "Perturbation theory in r²SCAN+rVV10 by our DFT code, on one shifted k-point, with the ions' part from the harmonic modes at Γ. One soft mode can dominate that part in a cell, so these are medians over cells 2, 3, 4, 5 and 6.", "known_error": "These weren't checked against measurements, and defect levels in a quenched cell's gap can inflate them. In 99 chalcogenide cells the electronic constant was a median 6% above that of a method in VASP, and the static one 9%. In cells 2, 3, 5 and 6, the program warned that the k-points may be too few for this response.", "electronic_dielectric_constant": 12.1, "static_dielectric_constant": 20.1, "mean_born_charges_e": {"Sb": 2.68, "Si": 1.9, "Te": -1.17}}, "run_times": ["r²SCAN+rVV10 relaxation, perturbation theory and Allen–Feldman sums in our DFT code (98 atoms): 2,683 s on 16 vCPUs (AMD EPYC).", "r²SCAN+rVV10 relaxation, perturbation theory with a field and Allen–Feldman sums in our DFT code, 5 runs (98 to 102 atoms): 1,092 to 3,634 s each on 16 vCPUs (AMD EPYC)."]}